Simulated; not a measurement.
{"material": "amorphous Al₅₆Ti₃₈Si₆ oxide", "family": "amorphous high-κ oxides", "design": {"base": "Al", "second": "Ti", "second_percent": 38, "third": "Si", "third_percent": 6, "fourth": null, "fourth_percent": 0, "nitrogen": 0}, "nominal_atomic_percent": {"Al": 20.59, "O": 63.24, "Si": 2.21, "Ti": 13.97}, "method": "One cell of this glass, which learned potentials quenched from the melt and DFT then relaxed. One cell's values scatter about the glass's. Springs kept the hot anions from pairing. So fast a quench leaves more disorder than a real glass has, and the composition may really crystallise or unmix. VASP then calculated the cells in r²SCAN+rVV10 at one k-point, without spin. A cell counts as relaxed if no force is over 0.15 eV/Å. A learned potential proposes how the ions follow a strain or a field, and directions in which it slides are pinned. That can leave one cell's modulus a fifth too high. The moduli are Voigt's averages, an upper bound. Neighbours are counted within 1.32 times the cation's usual distance to its three nearest anions, and their means are over the cations. The mean bond length averages each kind of bond's median. The formation energy is from the elements' crystals and molecules, whose runs had their own cutoff and k-meshes, with no correction. The electrons' responses are plain r²SCAN's. The spectrum is of independent electrons on a finer mesh, with the empty bands raised by HSE06's shift. Tauc's line is fitted where α is 30,000 to 200,000 per cm, and no gap is given where it ends well below the cells' lowest transitions. The index is at 633 nm, from ε∞ in a finite field, with that spectrum's dispersion.", "check_against_measurements": {"summary": "Against measurements on dense films and bulk glasses of oxides and oxynitrides, this method's mean error, and its root-mean-square error in a change, were: density 1% low and 5% (45 cases); Young's modulus 18% low and 21% (29 cases); index 1% high and 3% (34 cases); dielectric constant κ 3% low and 37% (76 cases); Tauc gap 13% low and 23% (31 cases, and 1 with no value). Over amorphous materials of all sorts, they were 1% high and 2% for 50 bond lengths, and 1% high and 13% for 53 coordination numbers. No formation energy or thermal conductivity was compared.", "properties": {"density": {"bar": "met", "least_change_taken_as_resolved": "12%"}, "Young's modulus": {"bar": "missed, with an error in a change of 21% (23% among films), against a bar of 11% and 64% for predicting no change", "least_change_taken_as_resolved": "26%"}, "refractive index": {"bar": "missed, with an error in a change of 4.1% among films, against a bar of 3.5% and 19% for predicting no change", "least_change_taken_as_resolved": "7%"}, "dielectric constant κ": {"bar": "missed, with an error in a change of 37% (45% among films), against a bar of 15% and 90% for predicting no change", "least_change_taken_as_resolved": "57%"}, "Tauc gap": {"bar": "missed, with an error in a change of 23%, against a bar of 9% and 39% for predicting no change", "least_change_taken_as_resolved": "26%"}, "mean bond length": {"bar": "missed, with an error in a change of 2.7% among films, against a bar of 2% and 22% for predicting no change", "least_change_taken_as_resolved": "4%"}, "mean coordination number": {"bar": "missed, with an error in a change of 13% (15% among films), against a bar of 10% and 69% for predicting no change", "least_change_taken_as_resolved": "17%"}}}, "atoms_in_the_cell": {"Al": 22, "O": 65, "Si": 2, "Ti": 14}, "density_g_per_cm3": 3.548, "youngs_modulus_gpa": 165.735, "mean_coordination": 5.158, "mean_bond_length_angstrom": 1.871, "formation_energy_ev_per_atom": -3.238, "bulk_modulus_gpa": 122.899, "shear_modulus_gpa": 64.982, "failures": [], "structure_from_the_learned_potential": {"cubic_cell_side_angstrom": 10.336, "positions_angstrom": {"Al": [[7.956, 2.532, 3.285], [5.587, 2.905, 5.461], [4.471, 9.2, 0.152], [5.182, 1.469, 1.99], [9.007, 4.569, 9.935], [3.168, 3.4, 1.799], [2.72, 4.182, 4.61], [1.15, 10.034, 9.814], [8.375, 9.126, 0.265], [6.264, 3.903, 0.914], [5.684, 5.331, 7.792], [10.017, 0.896, 2.198], [6.706, 8.357, 8.468], [0.658, 7.786, 3.083], [2.265, 0.619, 2.51], [3.077, 8.657, 8.288], [1.12, 2.823, 9.48], [0.555, 6.538, 5.328], [0.983, 2.084, 5.051], [5.02, 10.059, 6.266], [3.137, 7.536, 5.189], [5.087, 5.455, 3.685]], "O": [[9.535, 10.021, 6.148], [4.59, 3.236, 0.791], [6.479, 2.697, 2.312], [3.076, 7.474, 6.959], [3.465, 1.902, 2.644], [2.502, 2.835, 5.809], [1.842, 6.844, 9.095], [8.45, 0.742, 3.271], [8.113, 6.792, 2.554], [7.039, 2.481, 10.121], [6.438, 6.013, 4.619], [1.468, 7.974, 4.663], [4.842, 1.463, 6.061], [3.68, 10.168, 7.442], [4.933, 8.43, 8.96], [1.262, 9.179, 8.033], [7.588, 1.863, 7.725], [7.472, 9.978, 9.293], [3.943, 5.232, 7.873], [10.172, 8.591, 0.041], [2.758, 9.204, 10.002], [2.305, 5.705, 5.445], [6.092, 3.841, 6.9], [1.674, 7.226, 1.715], [1.953, 1.386, 8.853], [1.157, 0.558, 1.114], [0.047, 6.124, 3.654], [4.56, 4.03, 4.595], [1.91, 4.098, 8.47], [8.986, 0.488, 0.73], [8.531, 5.004, 5.914], [7.249, 2.628, 4.959], [6.503, 9.362, 6.872], [0.365, 6.014, 6.992], [4.31, 8.953, 5.097], [9.838, 2.615, 5.9], [10.013, 0.534, 8.621], [1.394, 0.818, 6.357], [9.738, 2.927, 9.717], [8.278, 4.426, 8.214], [5.688, 4.462, 9.364], [9.79, 9.042, 2.87], [8.476, 4.347, 3.443], [10.333, 5.166, 1.007], [3.53, 5.664, 0.258], [7.394, 9.036, 1.78], [4.07, 6.95, 3.709], [4.881, 7.928, 1.455], [9.574, 6.149, 9.257], [6.712, 6.661, 7.591], [7.633, 5.013, 0.639], [5.51, 0.293, 3.329], [2.116, 3.366, 0.462], [0.936, 1.003, 3.603], [4.275, 2.483, 8.497], [3.124, 4.855, 2.793], [9.116, 7.263, 5.507], [5.596, 5.445, 1.981], [3.089, 9.452, 2.747], [7.413, 8.852, 4.385], [7.377, 7.617, 10.087], [4.976, 0.387, 0.686], [1.168, 3.607, 3.839], [9.557, 2.65, 2.24], [8.551, 8.097, 7.787]], "Si": [[0.362, 10.272, 7.249], [8.195, 9.465, 3.123]], "Ti": [[8.326, 3.24, 6.496], [6.903, 6.77, 1.294], [6.129, 2.721, 8.538], [2.154, 5.815, 7.575], [4.748, 9.059, 3.24], [8.738, 6.184, 7.469], [8.435, 1.257, 9.482], [3.65, 4.097, 9.502], [0.539, 6.87, 10.33], [3.45, 6.542, 1.76], [8.196, 8.855, 6.133], [8.152, 6.029, 4.281], [3.013, 1.559, 7.276], [10.191, 4.349, 2.669]]}}, "structure_relaxed_by_dft": {"cubic_cell_side_angstrom": 10.337, "positions_angstrom": {"Al": [[7.961, 2.539, 3.286], [5.587, 2.905, 5.459], [4.471, 9.195, 0.16], [5.179, 1.479, 1.983], [9.02, 4.573, 9.94], [3.161, 3.396, 1.793], [2.718, 4.183, 4.603], [1.163, 10.048, 9.805], [8.375, 9.13, 0.27], [6.263, 3.898, 0.905], [5.69, 5.322, 7.802], [10.019, 0.91, 2.198], [6.706, 8.354, 8.471], [0.664, 7.795, 3.08], [2.264, 0.61, 2.509], [3.079, 8.651, 8.293], [1.121, 2.823, 9.461], [0.552, 6.547, 5.328], [0.987, 2.082, 5.052], [5.016, 10.055, 6.264], [3.141, 7.541, 5.185], [5.108, 5.461, 3.699]], "O": [[9.532, 10.016, 6.138], [4.593, 3.226, 0.797], [6.486, 2.697, 2.305], [3.084, 7.474, 6.958], [3.458, 1.9, 2.639], [2.513, 2.835, 5.81], [1.848, 6.843, 9.097], [8.455, 0.753, 3.275], [8.075, 6.797, 2.574], [7.034, 2.48, 10.117], [6.438, 6.01, 4.66], [1.471, 7.975, 4.658], [4.842, 1.458, 6.059], [3.681, 10.162, 7.445], [4.935, 8.422, 8.97], [1.264, 9.173, 8.029], [7.58, 1.861, 7.727], [7.477, 9.984, 9.289], [3.948, 5.233, 7.882], [10.17, 8.596, 0.037], [2.761, 9.205, 10.005], [2.299, 5.705, 5.446], [6.091, 3.837, 6.903], [1.674, 7.229, 1.715], [1.95, 1.377, 8.848], [1.157, 0.562, 1.112], [0.043, 6.133, 3.651], [4.56, 4.03, 4.585], [1.902, 4.101, 8.452], [8.984, 0.495, 0.734], [8.548, 5.002, 5.917], [7.254, 2.631, 4.962], [6.492, 9.353, 6.88], [0.369, 6.037, 6.996], [4.316, 8.951, 5.087], [9.842, 2.602, 5.911], [10.008, 0.525, 8.615], [1.398, 0.811, 6.349], [9.743, 2.931, 9.715], [8.284, 4.426, 8.215], [5.687, 4.45, 9.374], [9.787, 9.042, 2.866], [8.48, 4.35, 3.446], [10.331, 5.172, 1.001], [3.535, 5.657, 0.264], [7.393, 9.047, 1.781], [4.072, 6.937, 3.716], [4.876, 7.924, 1.457], [9.578, 6.154, 9.258], [6.724, 6.652, 7.608], [7.636, 5.01, 0.643], [5.511, 0.311, 3.335], [2.137, 3.361, 0.429], [0.937, 1.003, 3.602], [4.264, 2.488, 8.494], [3.086, 4.847, 2.783], [9.114, 7.269, 5.504], [5.589, 5.437, 1.988], [3.092, 9.445, 2.74], [7.402, 8.868, 4.384], [7.377, 7.626, 10.093], [4.988, 0.381, 0.686], [1.149, 3.605, 3.864], [9.556, 2.662, 2.235], [8.557, 8.105, 7.785]], "Si": [[0.36, 10.263, 7.242], [8.194, 9.477, 3.123]], "Ti": [[8.329, 3.247, 6.5], [6.895, 6.754, 1.287], [6.125, 2.7, 8.537], [2.158, 5.819, 7.566], [4.761, 9.073, 3.237], [8.747, 6.19, 7.48], [8.435, 1.254, 9.483], [3.649, 4.095, 9.499], [0.547, 6.882, 10.333], [3.446, 6.533, 1.765], [8.184, 8.858, 6.126], [8.151, 6.029, 4.297], [3.015, 1.557, 7.263], [10.193, 4.356, 2.676]]}}, "run_times": ["melt and quench on the learned potential PET-MAD-S 1.6 (with VASP's single points, to correct its pressure), 6 runs (98 to 103 atoms): 8,759 to 9,014 s each on 4 vCPUs (AMD EPYC).", "r²SCAN+rVV10 relaxation in VASP, 6 runs (98 to 103 atoms): 699 to 3,968 s each on 16 vCPUs (AMD EPYC, Intel Xeon).", "r²SCAN response to a field in VASP, 4 runs (98 atoms): 672 to 1,204 s each on 16 vCPUs (AMD EPYC, Intel Xeon).", "r²SCAN+rVV10 force constants in VASP, 4 runs (98 atoms): 483 to 634 s each on 16 vCPUs (AMD EPYC, Intel Xeon).", "r²SCAN+rVV10 elastic constants in VASP, 6 runs (98 to 103 atoms): 1,210 to 3,445 s each on 16 vCPUs (AMD EPYC).", "HSE06 levels in VASP, 4 runs (98 atoms): 116 to 221 s each on 16 vCPUs (AMD EPYC, Intel Xeon).", "r²SCAN optical spectrum in VASP, 4 runs (98 atoms): 561 to 776 s each on 16 vCPUs (AMD EPYC, Intel Xeon)."]}